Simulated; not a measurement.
{"formula": "GeTa(PO4)3", "space_group": "R3c", "property": "dielectric response", "method": {"name": "r²SCAN perturbation theory, at 0 K", "program": "dft"}, "notes": ["The indices and the reflectance, at normal incidence, hold well below the gap and above the vibrations, and the polarisability is by Clausius and Mossotti's relation. A single permittivity is a mean over directions, and the single index and the reflectance follow from the mean electronic permittivity. The principal indices are listed lowest first, and the birefringence is their spread.", "Tensors have x along a and y in the plane of a and b, and a Born tensor is that of the atom at its site's listed position, with a row for each direction of the field. An element's sites are numbered in the structure's order.", "The listed frequencies are harmonic, at Γ and transverse, with each degenerate set given once, and a negative one is imaginary. Stability away from Γ wasn't calculated.", "The values leave out spin–orbit coupling.", "The remaining notes are on the crystal's structure and ground state.", "In a wide-gap oxide of Ti, V, Nb, Ta, Mo or W, the gap in r²SCAN is typically 0 to 15% below the measured edge of absorption, by our tests.", "With spin–orbit coupling a gap in r²SCAN is usually too narrow, so it needn't be nearer the real one than the gap without."], "structure": {"cell": {"a": 8.468, "c": 21.716}, "sites": [["Ge", "6a", 0, 0, -0.0006], ["Ta", "6a", 0, 0, 0.2163], ["P", "18b", 0.0222, 0.2925, 0.104], ["O", "18b", 0.0166, 0.2038, 0.7625], ["O", "18b", 0.0516, 0.2049, 0.0472], ["O", "18b", 0.1608, 0.4727, 0.8279], ["O", "18b", 0.1923, 0.4747, 0.1133]], "relaxed_in": "r²SCAN", "starting_structure": "a calculated one from the Materials Project"}, "values": {"static_permittivity": null, "electronic_permittivity": 2.94, "ionic_permittivity": null, "refractive_index": 1.72, "principal_refractive_indices": [1.694, 1.726, 1.726], "birefringence": 0.032, "reflectance_below_the_gap": 0.069, "electronic_polarisability_Å3_per_formula_unit": 21.1, "static_permittivity_tensor": null, "electronic_permittivity_tensor": [[2.98, 0, 0], [0, 2.98, 0], [0, 0, 2.87]], "born_charges_e": [{"site": "Ge", "mean": 4.64, "tensor": [[4.67, -0.42, 0], [0.42, 4.67, 0], [0, 0, 4.56]]}, {"site": "Ta", "mean": 6.81, "tensor": [[6.93, -0.16, 0], [0.16, 6.93, 0], [0, 0, 6.58]]}, {"site": "P", "mean": 4.3, "tensor": [[4.55, -0.47, 0.58], [-0.25, 4.28, -0.27], [1.17, 0.07, 4.08]]}, {"site": "O1", "mean": -2.3, "tensor": [[-1.46, 1.02, 0.42], [1.24, -3.81, -1.16], [0.76, -1.57, -1.63]]}, {"site": "O2", "mean": -1.79, "tensor": [[-1.48, 0.53, 0.5], [0.43, -1.76, -0.76], [0.38, -0.7, -2.13]]}, {"site": "O3", "mean": -2.16, "tensor": [[-1.49, -0.66, -0.81], [-0.85, -2.37, -1.6], [-0.75, -1.32, -2.63]]}, {"site": "O4", "mean": -1.86, "tensor": [[-1.41, -0.66, -0.34], [-0.67, -2.78, -0.57], [-0.48, -0.78, -1.4]]}], "infrared_active_frequencies_cm-1": [11, 114, 115, 128, 146, 147, 161, 174, 192, 206, 217, 246, 263, 264, 273, 292, 306, 323, 324, 340, 368, 376, 394, 414, 426, 428, 451, 452, 529, 557, 561, 571, 590, 590, 634, 639, 665, 952, 960, 970, 1048, 1055, 1084, 1095, 1107, 1127, 1138, 1162, 1267], "permittivity_that_each_adds": null, "other_optical_frequencies_cm-1": [-42, 154, 189, 220, 249, 279, 315, 386, 445, 459, 567, 588, 673, 1058, 1122, 1242, 1291], "highest_polar_longitudinal_frequency_cm-1": 1285}, "ground_state": {"method": "r²SCAN", "program": "dft", "energy_above_hull_meV_per_atom": 0, "magnetic_order": "none"}, "notes_on_the_results": {"notes": ["The static permittivity is too unsure to count as a result. A vibration at Γ is imaginary, at 42i cm⁻¹, so in r²SCAN the crystal would distort, unless zero-point motion or heat holds it. The ions' response holds only at a minimum. Moving the atoms along the vibration at 42i cm⁻¹ would lower the space group to R3. As calculated, the static permittivity would be 12.1 in the plane of a and b and 8.09 along c, with a mean of 10.8.", "The lowest optical vibration's kinetic energy is 96% O, and the highest one's 67% O and 33% P.", "By site, the lowest vibration's kinetic energy is 32% O1, 31% O4, 18% O2 and 15% O3."], "on_the_method": {"known_error": "In our tests against measurements, in r²SCAN, electronic permittivities under 5, in transition metals' compounds, were typically 10% off (4 crystals)."}}, "run_times": {"this_property": ["r²SCAN DFPT Γ-point phonons, permittivity and Born charges with their ground state (34 atoms, 3×3×3 k-mesh, further k-points of its own for the field's response): 1.8 min on 16 vCPUs (Intel Xeon)."]}}